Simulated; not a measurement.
{"material": "amorphous Zr₅₂Ge₄₈ oxide", "family": "optical oxide films and glasses", "design": {"base": "Zr", "second": "Ge", "second_percent": 48, "third": null, "third_percent": 0, "fourth": null, "fourth_percent": 0}, "nominal_atomic_percent": {"Ge": 16.0, "O": 66.67, "Zr": 17.33}, "method": "One cell of this glass, which learned potentials quenched from the melt and DFT then relaxed. One cell's values scatter about the glass's. Springs kept the hot anions from pairing. So fast a quench leaves more disorder than a real glass has, and the composition may really crystallise or unmix. VASP then calculated the cells in r²SCAN+rVV10 at one k-point, without spin. A cell counts as relaxed if no force is over 0.15 eV/Å. A learned potential proposes how the ions follow a strain or a field, and directions in which it slides are pinned. That can leave one cell's modulus a fifth too high. The moduli are Voigt's averages, an upper bound. Neighbours are counted within 1.32 times the cation's usual distance to its three nearest anions, and their means are over the cations. The mean bond length averages each kind of bond's median. The formation energy is from the elements' crystals and molecules, whose runs had their own cutoff and k-meshes, with no correction. The electrons' responses are plain r²SCAN's. The spectrum is of independent electrons on a finer mesh, with the empty bands raised by HSE06's shift. Tauc's line is fitted where α is 30,000 to 200,000 per cm, and no gap is given where it ends well below the cells' lowest transitions. The index is at 633 nm, from ε∞ in a finite field, with that spectrum's dispersion.", "check_against_measurements": {"summary": "Against measurements on dense films and bulk glasses of oxides and oxynitrides, this method's mean error, and its root-mean-square error in a change, were: density 1% low and 5% (45 cases); Young's modulus 18% low and 21% (29 cases); index 1% high and 3% (34 cases); dielectric constant κ 3% low and 37% (76 cases); Tauc gap 13% low and 23% (31 cases, and 1 with no value). Over amorphous materials of all sorts, they were 1% high and 2% for 50 bond lengths, and 1% high and 13% for 53 coordination numbers. No formation energy or thermal conductivity was compared.", "properties": {"density": {"bar": "met", "least_change_taken_as_resolved": "12%"}, "Young's modulus": {"bar": "missed, with an error in a change of 21% (23% among films), against a bar of 11% and 64% for predicting no change", "least_change_taken_as_resolved": "26%"}, "refractive index": {"bar": "missed, with an error in a change of 4.1% among films, against a bar of 3.5% and 19% for predicting no change", "least_change_taken_as_resolved": "7%"}, "dielectric constant κ": {"bar": "missed, with an error in a change of 37% (45% among films), against a bar of 15% and 90% for predicting no change", "least_change_taken_as_resolved": "57%"}, "Tauc gap": {"bar": "missed, with an error in a change of 23%, against a bar of 9% and 39% for predicting no change", "least_change_taken_as_resolved": "26%"}, "mean bond length": {"bar": "missed, with an error in a change of 2.7% among films, against a bar of 2% and 22% for predicting no change", "least_change_taken_as_resolved": "4%"}, "mean coordination number": {"bar": "missed, with an error in a change of 13% (15% among films), against a bar of 10% and 69% for predicting no change", "least_change_taken_as_resolved": "17%"}}}, "known_limit": "In the comparison with measurements, five of nine films with much La or Zr had a calculated κ of 1.6 to 1.8 times the measured one, though two of LaLuO₃ had a third too little. So a rise in κ that comes from adding either may not be real.", "atoms_in_the_cell": {"Ge": 16, "O": 66, "Zr": 17}, "density_g_per_cm3": 4.802, "youngs_modulus_gpa": 99.278, "mean_coordination": 5.485, "mean_bond_length_angstrom": 2.004, "formation_energy_ev_per_atom": -2.701, "static_dielectric_constant": 13.229, "refractive_index": 1.962, "tauc_gap_ev": 5.257, "bulk_modulus_gpa": 82.033, "shear_modulus_gpa": 38.234, "electronic_dielectric_constant": 3.739, "hse06_gap_between_levels_at_gamma_ev": 5.064, "failures": [], "structure_from_the_learned_potential": {"cubic_cell_side_angstrom": 11.002, "positions_angstrom": {"Ge": [[3.925, 5.082, 7.097], [6.99, 10.298, 5.477], [1.472, 0.211, 0.281], [10.106, 7.042, 9.935], [10.348, 3.451, 5.058], [2.674, 1.908, 6.036], [2.749, 9.827, 5.067], [2.873, 9.175, 8.009], [8.677, 0.358, 7.293], [3.544, 4.542, 1.093], [0.86, 0.545, 7.881], [4.873, 1.296, 4.257], [0.619, 9.534, 2.389], [9.98, 5.734, 7.105], [8.507, 8.775, 2.529], [0.665, 2.783, 10.253]], "O": [[8.914, 10.77, 8.974], [8.195, 0.535, 0.337], [3.899, 8.683, 1.318], [6.57, 0.857, 4.791], [0.949, 2.737, 4.862], [5.321, 3.126, 4.054], [9.987, 3.089, 10.128], [1.247, 9.869, 8.163], [4.878, 2.655, 8.67], [6.004, 0.318, 9.874], [4.74, 3.177, 0.695], [5.401, 5.183, 8.076], [7.05, 2.793, 10.586], [0.711, 7.584, 10.287], [4.418, 1.315, 6.162], [8.306, 5.899, 7.499], [6.523, 8.897, 4.662], [2.482, 3.597, 2.292], [8.71, 7.943, 9.277], [7.431, 4.708, 2.029], [6.184, 8.52, 9.665], [4.254, 10.43, 4.373], [10.561, 6.759, 5.804], [4.293, 5.71, 5.477], [7.572, 10.238, 2.927], [6.904, 10.403, 7.219], [2.642, 5.866, 7.901], [9.518, 6.035, 0.225], [6.792, 5.773, 10.32], [8.749, 10.748, 5.551], [1.754, 0.017, 2.333], [7.498, 1.994, 2.451], [4.121, 10.378, 8.353], [1.791, 8.962, 3.887], [3.093, 10.993, 10.79], [3.037, 8.65, 6.353], [3.113, 2.015, 4.2], [8.648, 8.61, 0.766], [4.262, 5.427, 2.54], [4.006, 5.264, 10.47], [6.789, 7.803, 2.307], [1.175, 1.95, 0.761], [9.161, 7.238, 3.08], [5.068, 0.72, 2.531], [0.319, 9.968, 0.622], [1.967, 1.879, 7.652], [2.304, 5.956, 0.964], [4.383, 7.826, 3.733], [10.819, 6.002, 8.626], [7.671, 1.757, 7.865], [1.678, 4.099, 10.004], [1.942, 5.882, 3.903], [10.344, 1.031, 7.167], [5.989, 7.523, 6.859], [10.242, 4.667, 3.792], [3.234, 8.141, 9.387], [8.792, 2.625, 4.761], [0.739, 7.744, 2.233], [10.312, 4.062, 6.684], [10.46, 1.632, 2.898], [9.999, 9.874, 3.065], [7.077, 5.448, 4.734], [3.186, 3.692, 6.166], [1.868, 0.219, 5.731], [6.036, 10.074, 0.844], [0.666, 1.016, 9.655]], "Zr": [[6.878, 6.86, 8.473], [7.738, 9.674, 10.328], [8.549, 1.787, 9.819], [5.846, 6.964, 4.992], [2.065, 6.162, 9.814], [8.789, 0.844, 3.504], [5.479, 0.953, 8.008], [10.911, 6.525, 3.873], [2.831, 7.23, 2.507], [1.388, 1.94, 2.891], [5.385, 9.381, 2.711], [7.748, 6.324, 1.053], [6.246, 1.302, 0.957], [5.55, 4.066, 9.917], [3.374, 4.336, 4.092], [4.52, 9.596, 10.455], [7.248, 3.784, 3.727]]}}, "structure_relaxed_by_dft": {"cubic_cell_side_angstrom": 10.923, "positions_angstrom": {"Ge": [[3.986, 5.079, 6.933], [6.938, 10.279, 5.252], [1.306, 0.029, 10.877], [10.185, 6.978, 10.069], [10.303, 3.479, 5.117], [2.546, 2.018, 5.969], [2.445, 9.728, 5.026], [2.882, 9.087, 7.893], [8.571, 0.324, 7.2], [3.351, 4.331, 0.826], [0.873, 0.503, 7.615], [4.731, 1.312, 4.213], [0.497, 9.488, 2.455], [10.15, 5.568, 7.307], [8.362, 8.692, 2.753], [0.806, 2.691, 10.143]], "O": [[8.824, 10.662, 8.9], [8.158, 0.544, 0.329], [3.913, 8.548, 1.17], [6.431, 0.997, 4.816], [0.897, 2.619, 4.833], [5.221, 3.143, 3.957], [10.067, 3.123, 10.048], [1.276, 9.789, 8.159], [4.909, 2.741, 8.4], [5.826, 0.384, 9.811], [4.678, 3.036, 0.509], [5.433, 5.276, 7.95], [7.072, 2.792, 10.442], [0.848, 7.669, 10.187], [4.255, 1.289, 6.092], [8.469, 5.738, 7.657], [5.862, 9.056, 4.773], [2.412, 3.496, 2.164], [8.8, 7.865, 9.372], [7.377, 4.7, 2.035], [6.271, 8.494, 9.544], [3.818, 10.39, 4.149], [10.84, 6.707, 6.188], [4.374, 5.699, 5.317], [7.362, 10.13, 3.199], [6.877, 10.377, 7.055], [2.64, 5.771, 7.739], [9.543, 6.028, 0.462], [6.816, 5.728, 10.209], [8.693, 10.697, 5.42], [1.665, 10.816, 2.606], [7.39, 1.98, 2.399], [4.149, 10.269, 8.218], [1.06, 8.933, 4.318], [2.966, 10.704, 10.618], [3.005, 8.559, 6.241], [3.019, 2.042, 4.128], [8.459, 8.436, 0.991], [4.173, 5.309, 2.271], [4.062, 5.293, 10.329], [6.742, 7.636, 2.673], [1.248, 1.709, 0.674], [9.241, 7.506, 3.667], [4.986, 0.71, 2.493], [0.156, 9.902, 0.656], [1.884, 1.965, 7.62], [2.138, 5.782, 0.787], [4.195, 7.736, 3.581], [0.001, 5.736, 8.903], [7.635, 1.766, 7.825], [2.056, 3.854, 10.088], [2.003, 5.888, 3.818], [10.22, 1.01, 7.063], [6.381, 7.443, 6.619], [10.263, 4.864, 4.066], [3.323, 8.004, 9.216], [8.768, 2.641, 4.719], [0.844, 7.76, 2.226], [10.385, 3.902, 6.812], [10.319, 1.794, 2.707], [9.766, 9.975, 2.906], [7.087, 5.387, 4.71], [3.158, 3.745, 6.016], [1.735, 0.251, 5.852], [6.045, 9.981, 0.855], [0.544, 0.943, 9.458]], "Zr": [[6.988, 6.837, 8.344], [7.796, 9.583, 10.358], [8.611, 1.796, 9.723], [5.883, 6.969, 4.759], [2.139, 6.17, 9.637], [8.746, 0.914, 3.408], [5.46, 0.967, 7.851], [0.105, 6.723, 4.202], [2.835, 7.059, 2.224], [1.341, 1.848, 2.786], [5.157, 9.381, 2.703], [7.661, 6.282, 1.015], [6.144, 1.335, 0.87], [5.569, 4.06, 9.746], [3.365, 4.317, 3.913], [4.569, 9.515, 10.296], [7.171, 3.736, 3.73]]}}, "run_times": ["melt and quench on the learned potential PET-MAD-S 1.6 (with VASP's single points, to correct its pressure), 6 runs (99 to 102 atoms): 4,159 to 13,080 s each on 4 vCPUs (AMD EPYC, Intel Xeon).", "r²SCAN+rVV10 relaxation in VASP, 6 runs (99 to 102 atoms): 608 to 2,690 s each on 16 vCPUs (AMD EPYC).", "r²SCAN response to a field in VASP, 4 runs (99 to 102 atoms): 1,537 to 2,656 s each on 16 vCPUs (AMD EPYC, Intel Xeon).", "r²SCAN+rVV10 force constants in VASP, 4 runs (99 to 102 atoms): 868 to 1,344 s each on 16 vCPUs (AMD EPYC, Intel Xeon).", "r²SCAN+rVV10 elastic constants in VASP, 5 runs (99 to 102 atoms): 1,172 to 6,658 s each on 16 vCPUs (AMD EPYC).", "HSE06 levels in VASP, 4 runs (99 to 102 atoms): 183 to 361 s each on 16 vCPUs (AMD EPYC, Intel Xeon).", "r²SCAN optical spectrum in VASP, 4 runs (99 to 102 atoms): 819 to 1,530 s each on 16 vCPUs (AMD EPYC).", "r²SCAN+rVV10 elastic constants in VASP, with no result: 1,915 s on 16 vCPUs (AMD EPYC)."]}